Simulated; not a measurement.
{"formula": "V4O7F5", "space_group": "P1", "property": "refractive index and optical absorption", "method": {"name": "r²SCAN+U by independent particles, moved to HSE06's gap, without excitons, local fields, phonons or spin–orbit coupling", "program": "dft", "known_error": "We have no test on magnets, and in our tests on 54 other crystals with direct gaps over 1.2 eV, it missed the refractive index measured below the gap by 3% on average."}, "notes": ["The onsets share the error of HSE06's gap. In our tests on seven magnetic oxides of Ti or V, HSE06's gap was 0.9 to 2.2 eV wider than the measured one.", "The remaining notes are on the crystal's structure and ground state.", "r²SCAN+U can choose the wrong magnetic order, or give one to a crystal that really has none.", "A U can give moments to a compound with one d electron that really has none, as it does the metal SrVO₃, and VO₂, whose ions really pair."], "caution": "Some of these results are doubtful; see the notes after them.", "values": {"refractive_index_at_long_wavelengths": 2.14, "electronic_permittivity": 4.57, "refractive_index_at_589_nm": 2.28, "refractive_index_at_589_nm_by_polarisation": {"at 37° from b": 2.15, "at 29° from a": 2.28, "at 54° from c": 2.41}, "birefringence_at_long_wavelengths": 0.167, "birefringence_at_589_nm": 0.262, "abbe_number": null, "onset_of_direct_absorption_at_1_per_μm_eV": 2.54, "onset_above_band_gap_eV": 0.03, "onset_of_direct_absorption_at_10_per_μm_eV": 2.94, "direct_absorption_at_589_nm_per_μm": 0, "efficiency_of_an_ideal_solar_cell_0.5_μm_thick_by_direct_absorption_percent": 11.4}, "structure": {"cell": {"a": 5.224, "b": 5.113, "c": 8.916, "alpha": 74.81, "beta": 72.62, "gamma": 60.97}, "sites": [["V", "1a", 0, 0, 0], ["V", "1a", 0.211, 0.2252, 0.2392], ["V", "1a", 0.4349, 0.4409, 0.5109], ["V", "1a", 0.7147, 0.678, 0.7599], ["O", "1a", 0.0694, 0.0297, 0.1846], ["O", "1a", 0.119, 0.4902, 0.6374], ["O", "1a", 0.1489, 0.5177, 0.1079], ["O", "1a", 0.3389, 0.9211, 0.8924], ["O", "1a", 0.4092, 0.3369, 0.3584], ["O", "1a", 0.5735, 0.5469, 0.6778], ["O", "1a", 0.8046, 0.3617, 0.9384], ["F", "1a", 0.3387, 0.8379, 0.4325], ["F", "1a", 0.6059, -0.0161, 0.1469], ["F", "1a", 0.6725, 0.0424, 0.6029], ["F", "1a", 0.8792, 0.3881, 0.3965], ["F", "1a", 0.8929, 0.8542, 0.8656]], "relaxed_in": "r²SCAN+U (U = 1 eV on V)", "starting_structure": "a calculated one from the Alexandria database"}, "ground_state": {"method": "r²SCAN+U", "program": "dft", "energy_above_hull_meV_per_atom": 5, "magnetic_order": "antiferromagnetic"}, "notes_on_the_results": {"notes": ["Every transition is moved up by 1.27 eV, which makes the least direct gap 2.52 eV, as in HSE06. That is also its band gap, to within 0.02 eV.", "The transition across r²SCAN+U's least direct gap is weak: its Kane energy 2|p|²/m is 0.02 eV, as a mean over polarisations. The first transition at that point whose mean Kane energy is 1 eV or more lies 2.84 eV higher.", "Some polarisation reaches 1 per μm at 2.52 eV, and at 3.85 eV all of them do, a spread of 1.33 eV. The first polarisation lies at 39° from c and the last at 34° from c, 59° apart.", "Up to 10 eV, the mean ε₂, smoothed by 0.1 eV, has peaks of 2.7 at 3.1 eV and 7.4 at 5.8 eV.", "The mean index rises by 0.2342 from 656 to 486 nm, for an Abbe number of 5.5, which doesn't count, since the crystal absorbs at or near those wavelengths.", "Sunlight (AM1.5G) offers 6.1 mA/cm² above the band gap of 2.51 eV, of which a film 500 nm thick on a mirror, with no reflection at its front, absorbs 5.6. With only the radiative loss of a perfect absorber with that gap, a film's efficiency would be 11.4%. That is as uncertain as the absorption near the edge.", "The shift exceeds the gap that it corrects, so the strength of the absorption near the edge is uncertain. Where that absorption is strong, the index is uncertain too, even at long wavelengths. In a magnet one shift for all transitions is crude, and those within an ion's own shell, which colour many such crystals, are missing."]}, "run_times": {"this_property": ["HSE06 single point with band energies (32 atoms, 16 k-points, bands at 3 k-points, spin-polarised): 2.7 min on 16 vCPUs (AMD EPYC).", "r²SCAN+U single point with independent-particle optics (32 atoms, 96 k-points, 257 bands, k·p interpolation between the k-points, spin-polarised): 4.5 min on 16 vCPUs (AMD EPYC).", "r²SCAN+U single point with independent-particle optics (32 atoms, 96 k-points, 1 k-point for the optics, 80 empty bands, spin-polarised): 3.5 min on 16 vCPUs (AMD EPYC).", "Together these used 2.9 vCPU-hours."]}}